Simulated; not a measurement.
{"molecule": "In(Me-amd)", "what": "The cross section and rate for the ionisation of (N,N'-dimethylacetamidinato)indium by electrons, with its polarisability, in the gas", "formula": "C4H9InN2", "ligands": {"Me-amd": "N,N'-dimethylacetamidinato"}, "about": "Each species is calculated as one molecule in vacuum, in its lowest form found. Molecules are chosen to fill series, and some have never been made.", "series": ["The ions of M(Me-amd), in the gas", "The ions of InX, in the gas", "The ions of InMeₙ(Me-amd), in the gas"], "method": {"structure": "The lowest form found of the neutral, a singlet, from starts that the learned potential OrbMol-v2 proposed. It was relaxed in ωB97X-D3(BJ), in PySCF.", "cross_section": "The binary-encounter-Bethe (BEB) model of Kim and Rudd (Phys. Rev. A 50, 3954), a formula with no fitted constant, on the binding and kinetic energies of Hartree–Fock orbitals from PySCF 2.15.1. Those are in def2-TZVP. The level with the largest share (100%) of the orbital that ωB97X-D3(BJ)'s ion lacks is moved to ωB97M-V's vertical ionisation energy, as is any that lies above that, and the others keep Hartree–Fock's energies, which are often too deep. The rates depend strongly on those levels, so they're rougher than the peak. It's the total over all the ions that a collision gives, but leaves out excitation followed by autoionisation. Orbitals of like energies are listed together. Atoms beyond Ne have that basis uncontracted, and SBKJC core potentials, after Huo and Kim (Chem. Phys. Lett. 319, 576). Ionisation from those cores is left out.", "on_G₀W₀'s_levels": "The same sum, on ωB97X-D3(BJ)'s orbitals in that basis, with their binding energies from PySCF's G₀W₀ (density-fitted, by analytic continuation), and with no level moved. Each estimates a band of the photoelectron spectrum, without spin–orbit coupling, though beyond about 20 eV a real band often breaks up into satellites. Levels that DFT puts deeper than 40 eV only keep DFT's energies, and are marked so. A level's make-up is Löwdin's, in the free atoms' orbitals.", "dipole_and_polarisability": "ωB97M-V without its VV10 term, in PySCF, with all electrons in x2c-TZVPPall and diffuse functions. The polarisability is the electronic part alone, from the dipole in small static fields."}, "checks_against_measurements": ["On 13 measured peak cross sections of main-group molecules (etchants, CO2 and halides of Si, Ga, Ge and Sn), BEB on Hartree–Fock's levels is off by a mean of 1.54 Å² (20.6%), and it misses the limits that were set beforehand (20% in values, 50% in their differences, and 85% of those with the right sign). Its mean signed error is -9.8%, and its largest is 3.71 Å². Its differences between related molecules are 38% off, and 10 of the 11 that are clearly not zero have the right sign. On those 13, BEB on G₀W₀'s levels is off by 22.7%, and misses the limits too. On 7 more (alcohols, oxides of nitrogen and C2H2), which are too few to judge, the two are off by 12.5% and 20.6%, or 16.1% and 19.5% with a rough value for SiMe4.", "The rates, and the cross sections away from the peak, aren't checked.", "On 240 measured photoelectron bands up to 20 eV, of 50 small closed-shell molecules with no metal (matched in order), G₀W₀ is off by a mean of 0.24 eV (1.6%) and at most 1.0 eV, which passes the limit of 3% that was set beforehand. On 58 measured first bands of closed shells, many with heavy atoms, G₀W₀ is off by a mean of 0.15 eV (1.3%) and at most 0.5 eV, which passes the limit of 3% that was set beforehand. Radicals' aren't checked.", "On 16 measured polarisabilities (of hydrides, halides, three metallocenes and OsO4), ωB97M-V is off by a mean of 0.31 Å³ (3.6%), which passes the limit of 6% that was set beforehand, as do its trends. It had no case like this one, so this counts as unchecked."], "vertical_ionisation_energy_eV": {"ωB97M-V": 7.33, "PBE0-D3(BJ)": 7.21, "r²SCAN-D4": 7.17, "B2GP-PLYP-D3(BJ)": 7.39, "CCSD(T)": 7.39}, "Hartree–Fock_orbitals_[binding_eV,kinetic_eV,electrons]": [[7.5, 24.5, 2], [8.4, 44.0, 2, "moved to the ionisation energy"], [11.6, 45.5, 2], [12.3, 34.3, 4], [14.4, 36.4, 2], [14.9, 33.7, 2], [15.2, 28.3, 4], [15.6, 26.5, 2], [16.9, 25.8, 2], [17.6, 34.2, 4], [19.2, 41.4, 2], [23.7, 42.9, 2], [25.7, 52.5, 2], [26.7, 106.4, 4], [26.7, 121.8, 6], [27.1, 55.6, 2], [31.1, 50.2, 2], [34.1, 48.7, 2], [96.2, 89.5, 6], [143.5, 59.7, 2], [306.4, 436.0, 8], [422.3, 601.9, 4]], "BEB_cross_section_Å²": {"8 eV": 0.293, "10 eV": 1.38, "12 eV": 2.35, "15 eV": 4.13, "20 eV": 7.81, "30 eV": 13.2, "50 eV": 17.9, "70 eV": 18.9, "100 eV": 18.4, "200 eV": 14.8, "500 eV": 8.86, "1000 eV": 5.42}, "its_peak": {"eV": 74, "Å²": 18.9}, "BEB_rate_coefficient_for_Maxwellian_electrons_m³_per_s": {"kT = 2 eV": {"value": 1.4e-15, "with_the_methods'_highest_and_lowest_ionisation_energies": [1.4e-15, 1.5e-15]}, "kT = 3 eV": {"value": 7.3e-15, "with_the_methods'_highest_and_lowest_ionisation_energies": [7.2e-15, 7.5e-15]}, "kT = 5 eV": {"value": 3.4e-14, "with_the_methods'_highest_and_lowest_ionisation_energies": [3.3e-14, 3.4e-14]}, "kT = 10 eV": {"value": 1.4e-13, "with_the_methods'_highest_and_lowest_ionisation_energies": [1.4e-13, 1.5e-13]}}, "on_G₀W₀'s_levels": {"G₀W₀_levels_[binding_eV,kinetic_eV,electrons,make-up]": [[7.6, 46.0, 2, "86% N 2p"], [7.7, 30.9, 2, "44% In 5s, 24% N 2p"], [10.2, 47.1, 2, "60% N 2p"], [11.3, 34.6, 2, "42% C 2p, 36% N 2p"], [11.5, 31.9, 2, "41% In 5s, 26% N 2p"], [13.4, 37.1, 2, "53% C 2p, 25% H 1s"], [13.8, 35.1, 2, "52% C 2p, 30% H 1s"], [14.2, 29.0, 4, "58% C 2p, 32% H 1s"], [14.5, 27.1, 2, "55% C 2p, 31% H 1s"], [15.4, 26.3, 2, "57% C 2p, 21% H 1s"], [16.0, 34.4, 4, "49% C 2p, 26% N 2p"], [17.0, 42.0, 2, "37% C 2p"], [20.9, 45.3, 2, "29% H 1s, 29% C 2s"], [22.6, 88.2, 2, "58% In 4d"], [23.2, 71.8, 2, "41% In 4d, 23% C 2s"], [23.4, 119.6, 8, "98% In 4d"], [23.5, 41.3, 2, "48% C 2s, 26% H 1s"], [26.2, 50.5, 2, "42% N 2s, 25% C 2p"], [28.7, 49.3, 2, "40% N 2s, 34% C 2s"], [83.9, 89.8, 6, "100% In 4p", "DFT's"], [127.1, 60.5, 2, "100% In 4s", "DFT's"], [280.2, 435.5, 8, "99% C 1s", "DFT's"], [391.1, 601.3, 4, "100% N 1s", "DFT's"]], "BEB_cross_section_Å²": {"8 eV": 0.146, "10 eV": 1.07, "12 eV": 2.19, "15 eV": 4.32, "20 eV": 8.65, "30 eV": 14.8, "50 eV": 19.9, "70 eV": 20.9, "100 eV": 20.4, "200 eV": 16.3, "500 eV": 9.73, "1000 eV": 5.95}, "its_peak": {"eV": 73, "Å²": 21.0}, "BEB_rate_coefficient_for_Maxwellian_electrons_m³_per_s": {"kT = 2 eV": 1.2e-15, "kT = 3 eV": 7e-15, "kT = 5 eV": 3.5e-14, "kT = 10 eV": 1.6e-13}, "agreement": "Its first level, at 7.62 eV, is 4% above ωB97M-V's vertical ionisation energy. Its peak is 11% above that on Hartree–Fock's levels, and its rate at kT = 3 eV is 3% below theirs."}, "in_ωB97M-V": {"dipole_moment_D": 2.01, "mean_polarisability_Å³": 17.1}, "atoms_in_ωB97X-D3(BJ)_Å": "In 0.000 0.000 0.000; C -2.663 2.383 -0.199; N -2.042 1.098 0.028; C -2.721 0.020 0.396; C -4.214 -0.005 0.622; N -1.975 -1.068 0.554; C -2.545 -2.333 0.951; H -3.158 2.792 0.702; H -1.886 3.105 -0.493; H -3.411 2.366 -1.015; H -4.430 -0.326 1.653; H -4.681 0.972 0.452; H -4.681 -0.743 -0.049; H -3.037 -2.295 1.942; H -1.744 -3.084 1.018; H -3.291 -2.718 0.229", "run_times": ["ωB97X-D3(BJ) relaxations of a neutral species, with its vibrations, and its single points in four functionals and with spin–orbit coupling, and its ions at that structure, its Hartree–Fock orbitals and its dipole in small fields, in PySCF (16 atoms): 543 s on 8 vCPUs (AMD EPYC).", "ωB97X-D3(BJ) single points of a neutral and its cation, with the neutral's Hartree–Fock orbitals and G0W0 levels, in PySCF (16 atoms): 93 s on 8 vCPUs (Intel Xeon)."]}